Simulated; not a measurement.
{"step": "C2H5* → CH3CH* + H*", "face": "Rh(111)", "about": "Part of a network of reactions for the thermal atomic layer deposition of Rh on itself. The slab was cut from the crystal at rev-vdW-DF2's lattice (a = 3.811 Å), and is 6.6 Å thick, with its lowest 50% of atoms held. In rev-vdW-DF2's tests of this slab with Cl, CO and an adatom, a finer k-mesh than the energies' moved an energy of adsorption by up to 0.01 eV (0.6%), a wider cell (where the site was the same) by 0.04 eV (2.1%), and more held layers by 0.06 eV (3.0%), where the percentages are of those energies' mean size. The clean slab has no moment in rev-vdW-DF2, but r²SCAN+rVV10 has a magnetic state that is 3 meV an atom lower, which isn't used.", "method": "Plane-wave PAW DFT in our DFT code. rev-vdW-DF2 made the structures and vibrations, from starts that learned potentials proposed, and r²SCAN+rVV10, optB88-vdW and RPBE are single points on those structures. optB88-vdW is close kin to rev-vdW-DF2, so their agreement shows little, and RPBE has no dispersion, so it binds large fragments too weakly. A star marks what is adsorbed. Each fragment is alone in its cell on a clean face, where a film that grows is crowded and rough. Energies are electronic, with no zero-point energy unless they say so. The slab is Rh64, with its lowest 32 atoms held, in a cell of 1.01 nm² by 22.5 Å, with a dipole correction. Its k-mesh is 2×2 shifted for structures and 3×3 shifted for energies, which are extrapolated from a Gaussian smearing of 0.2 eV. Each energy had a search for lower electronic states. rev-vdW-DF2's also tested for a magnet, and the other methods have spin only where it found one. Wavenumbers are with the slab held still, so by the reduced mass the stretch of a bond to one of its atoms is too low, by up to about half where that atom is much the lighter. Reactants and products are each at their lowest found, and apart, from runs that aren't among those timed here. Atoms count as bonded within 1.22 times the sum of their covalent radii plus 0.1 Å, and hollows of different stacking aren't told apart.", "search": "The learned potential PET-MAD began 18 scans and 40 guesses with the bonds half made, and refined the lowest, which it also tried at 24 other places. Another learned potential climbed from 32 copies of the lowest tops. DFT tried 1 of the lowest paths, and a lower one may exist. Moves between sites and conformers are taken to be faster than the step. One calculator jumped between all these structures, which is the likely cause of any warning on its trajectory's energy.", "known_errors": ["Against 15 barriers of small molecules on Ru, Rh, Ir and NiAl, derived from measurements (three are those of functionals that match molecular beams, one of them RPBE), the mean absolute error was 0.41 eV (46% of the mean size) in rev-vdW-DF2, 0.50 (55%) in r²SCAN+rVV10, 0.35 (39%) in optB88-vdW and 0.16 (18%) in RPBE. On average rev-vdW-DF2 put the 7 from the gas 0.56 eV (77%) too low, the 5 splittings on the surface 0.29 eV (31%) too low and the 3 recombinations 0.28 eV (22%) too high. In rev-vdW-DF2, 29 differences between them of over 0.2 eV (0.87 on average) were 58% off, and 86% had the right sign. So rev-vdW-DF2 missed our pass mark (0.2 eV and 25%, with differences under 50% off and 85% right in sign). RPBE met it. Trends between faces are barely tested. No measured case had a halogen, a precursor or a large ligand, or was on Mo or a silicide.", "A random 162 steps were searched again on PET-MAD alone, about three times as hard and from another seed. In rev-vdW-DF2 its top was over 0.1 eV lower (about 14% of a typical barrier) in 24, and that much higher in 11. Only 10 of the lower ones were converged saddles that lead to the products, and those were at most 0.5 eV lower.", "As a test of the program alone, VASP made r²SCAN+rVV10 single points on the same structures for 1099 steps of smaller fragments without spin. Its barriers differed from our DFT code's by a mean 0.004 eV (0.6% of their mean size), and by at most 0.03."], "outcome": "The top is a saddle that was converged on DFT's forces, with a negative curvature along its mode. DFT relaxations from its two sides gave the structures before and after it. Those could stop at 0.05 eV/Å, so either may be a shelf and no true minimum.", "top_above_the_reactants_eV": {"rev-vdW-DF2": 0.3, "r²SCAN+rVV10": 0.25, "optB88-vdW": 0.41, "RPBE": 0.45, "range": "0.20 eV, 57% of their mean size (0.16 eV without RPBE)"}, "reaction_energy_eV": {"rev-vdW-DF2": -0.36, "r²SCAN+rVV10": -0.46, "optB88-vdW": -0.18, "RPBE": -0.21, "range": "0.28 eV, 93% of their mean size (0.28 eV without RPBE)", "signs": "agree"}, "rates": {"about": "By transition-state theory, at kT/h over the highest in free energy of the top and the two sides, with no tunnelling, diffusion or count of equivalent paths. Where two fragments meet, a constant is per site, and is to be multiplied by both coverages. The adsorbate's atoms vibrate harmonically on a rigid slab, with imaginary modes and those under 50 cm⁻¹ raised to that, which understates the entropy of what is loosely bound.", "°C": [200, 300, 400], "forward": {"rev-vdW-DF2_zero_point_change_to_the_top_eV": -0.13, "rev-vdW-DF2_prefactor_over_the_top_at_300_°C_per_s": "2.0e+12", "log10_rate_constant_per_s": {"rev-vdW-DF2": [10.5, 10.8, 11.1], "r²SCAN+rVV10": [11.0, 11.2, 11.4], "optB88-vdW": [9.3, 9.9, 10.3], "RPBE": [8.9, 9.5, 10.0], "range": [2.1, 1.7, 1.4], "range_without_RPBE": [1.7, 1.3, 1.1]}}, "backward": {"rev-vdW-DF2_zero_point_change_to_the_top_eV": 0.05, "rev-vdW-DF2_prefactor_over_the_top_at_300_°C_per_s": "1.5e+13", "log10_rate_constant_per_s": {"rev-vdW-DF2": [5.5, 6.9, 7.9], "r²SCAN+rVV10": [5.0, 6.4, 7.5], "optB88-vdW": [6.3, 7.5, 8.4], "RPBE": [5.6, 7.0, 7.9], "range": [1.3, 1.1, 0.9], "range_without_RPBE": [1.3, 1.1, 0.9]}}}, "in_rev-vdW-DF2": {"apart": {"C2H5*": "C to 1 Rh", "CH3CH*": "C to 3 Rh; H to 1 Rh", "H*": "H to 3 Rh"}, "along_the_path": {"before": {"eV_against_the_top_on_the_structures_mesh": -0.23, "parting_C1–H3_Å": 1.16, "bonded": "C to 2 Rh; H to 1 Rh"}, "top": {"eV_against_the_top_on_the_structures_mesh": 0.0, "parting_C1–H3_Å": 1.58, "bonded": "C to 2 Rh; H to 1 Rh"}, "after": {"eV_against_the_top_on_the_structures_mesh": -0.57, "parting_C1–H3_Å": 2.91, "bonded": "C to 2 Rh; H to 3 Rh"}}, "at_the_top": {"bonds_to_the_slab_Å": {"C1–Rh(s)": [2.08, 2.11], "H3–Rh(s)": [1.61]}, "own_bonds_Å": {"C1–H2": 1.11, "C1–C4": 1.52, "C4–H5": 1.11, "C4–H6": 1.1, "C4–H7": 1.1}, "bader_charge_e": -0.11, "bader_charges_e": {"C1": -0.21, "H2": 0.03, "H3": 0.0, "C4": 0.02, "H5": -0.01, "H6": 0.03, "H7": 0.02}, "work_function_eV": {"clean": 5.43, "with_it": 4.87}, "d_band_centre_of_the_bonded_atoms_when_clean_eV": -1.77, "largest_move_of_a_slab_atom_Å": 0.15, "wavenumbers_cm-1": "742i 60 147 212 238 306 464 493 892 934 983 1006 1217 1344 1370 1407 1938 2802 2891 2927 2979", "structure_Å": "C1 0.00 0.00 1.75; H2 -0.78 0.59 2.27; H3 -0.91 -1.29 1.74; C4 1.06 -0.44 2.73; H5 1.85 -1.09 2.29; H6 1.57 0.45 3.15; H7 0.62 -1.02 3.57; Rh(s) -0.67 -1.21 0.15; Rh(s) 0.66 1.10 0.10"}}, "run_times": ["a search for a fragment's poses with the learned potential PET-MAD (71 atoms): 127 s on 16 vCPUs (AMD EPYC).", "a search for a step's saddles with the learned potential PET-MAD (71 atoms): 946 s on 16 vCPUs (AMD EPYC).", "rev-vdW-DF2 search for a saddle and its ends in our DFT code, with the learned potential PET-MAD choosing the steps (71 atoms): 265 s on 16 vCPUs (AMD EPYC).", "rev-vdW-DF2 relaxation of a slab in our DFT code (64 atoms): 27 s on 16 vCPUs (AMD EPYC).", "rev-vdW-DF2 single point on a slab in our DFT code, with a search for lower electronic states, 3 runs (64 to 71 atoms): 21 to 254 s each on 16 vCPUs (AMD EPYC).", "r²SCAN+rVV10 single point on a slab in our DFT code, with a search for lower electronic states, 2 runs (64 to 71 atoms): 103 to 158 s each on 16 vCPUs (AMD EPYC).", "optB88-vdW single point on a slab in our DFT code, with a search for lower electronic states, 2 runs (64 to 71 atoms): 41 to 43 s each on 16 vCPUs (AMD EPYC).", "RPBE single point on a slab in our DFT code, with a search for lower electronic states, 2 runs (64 to 71 atoms): 26 to 35 s each on 16 vCPUs (AMD EPYC).", "searches for saddles and their ends with a learned potential, and not DFT (71 atoms): 13 s on one shared H100.", "rev-vdW-DF2 force constants of an adsorbate by finite differences in our DFT code, 2 runs (71 atoms): 205 to 250 s each on 16 vCPUs (AMD EPYC)."]}